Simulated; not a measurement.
{"formula": "Ba2CdAs2", "space_group": "Cmc2_1", "property": "electronic permittivity and Born charges", "method": {"name": "HSE06 perturbation theory, with the ions held, on the structure from r²SCAN+rVV10", "program": "dft", "known_error": "In our tests of HSE06 on 19 crystals without moments, the electronic permittivity was typically 2% from the measured one, and at worst 35% too low."}, "notes": ["The structure's stability wasn't tested in HSE06."], "caution": "Some of these results are doubtful; see the notes after them.", "values": {"electronic_permittivity": null, "refractive_index": null, "principal_refractive_indices": null, "birefringence": null, "reflectance_below_the_gap": null, "electronic_polarisability_Å3_per_formula_unit": null, "electronic_permittivity_tensor": null, "born_charges_e": null}, "structure": {"cell": {"a": 4.596, "b": 17.388, "c": 8.071}, "sites": [["Ba", "4a", 0, 0.0388, 0], ["Ba", "4a", 0, 0.204, 0.335], ["Cd", "4a", 0, 0.406, 0.1481], ["As", "4a", 0, 0.1715, 0.7277], ["As", "4a", 0, 0.4403, 0.8001]], "relaxed_in": "r²SCAN+rVV10", "starting_structure": "a measured one from the Crystallography Open Database"}, "ground_state": {"method": "r²SCAN+rVV10", "program": "dft", "energy_above_hull_meV_per_atom": 0, "magnetic_order": "none"}, "notes_on_the_results": {"notes": ["Those differ slightly, which adds to the error of any difference between the runs, and can by itself fail a check.", "The numbers that follow are only as calculated, and are too unsure to count as results. The response to a field didn't converge with the k-points of our usual mesh, and no finer one was run.", "Electronic permittivity ε∞, with the ions held: 8.72 along a, 8.36 along b and 8.60 along c, with a mean of 8.56. Well below the gap and above the vibrations, the mean gives a refractive index of 2.926, and the birefringence is 0.063.", "Born charges in e, as means over directions: Ba1 +2.14 (principal values +1.42, +2.33 and +2.68), Ba2 +2.52 (principal values +1.60, +2.29 and +3.66), Cd +1.90 (principal values +1.62, +1.94 and +2.14), As1 −3.25 (principal values −3.53, −3.32 and −2.91), As2 −3.30 (principal values −3.73, −3.22 and −2.96).", "Where the gap without exact exchange is narrow or closed, as it is here, HSE06's electronic permittivity can be far off.", "The remaining notes are on the crystal's structure and ground state.", "Learned potentials relaxed some other structures of this formula and put them higher, and DFT didn't calculate them, so one may still be lower.", "At its size, the gap in r²SCAN+rVV10 is typically 20 to 40% too narrow, by our tests, and can be under half the real one."]}, "run_times": {"this_property": ["HSE06 single point (10 atoms, 24 k-points): 21 s on 16 vCPUs (AMD EPYC).", "HSE06 DFPT permittivity and Born charges with their ground state (10 atoms, 24 k-points): 11 min on 32 vCPUs (Intel Xeon).", "r²SCAN DFPT permittivity and Born charges with their ground state (10 atoms, 24 k-points): 68 s on 16 vCPUs (AMD EPYC).", "r²SCAN DFPT permittivity and Born charges with their ground state (10 atoms, 144 k-points, 864-point k-mesh for the density and further k-points of its own for the field's response): 1.8 min on 16 vCPUs (AMD EPYC).", "Together these used 6.8 vCPU-hours."]}}